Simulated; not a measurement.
{"formula": "Rb2CeBiSe4", "space_group": "P2/m", "property": "band gap", "method": {"name": "HSE06, without phonons or spin–orbit coupling", "program": "dft", "known_error": "We have no test on such magnets, and in our tests on 44 magnetic insulators of 3d metals HSE06 missed the measured gap by 0.7 eV on average."}, "notes": ["Whether the gap is direct is judged in the zone of the magnetic cell, which is twice as large as the crystal's primitive cell and folds its bands.", "Spin–orbit coupling, which is left out, may narrow this gap.", "In our tests on 266 insulators with bismuth, it took 0.45 eV off the gap in the median, and up to 1.7.", "HSE06 with spin–orbit coupling isn't set up here for magnets.", "The remaining notes are on the crystal's structure and ground state.", "r²SCAN leaves the 4f electron of trivalent Ce at the Fermi level, which can make an insulator a metal. A partly filled 4f shell has several states in r²SCAN, and a calculation can end in one that is up to 0.1 eV per atom above the lowest.", "r²SCAN+rVV10 can choose the wrong magnetic order, or give one to a crystal that really has none."], "caution": "The crystal's structure or ground state is in some doubt; see the notes after the results.", "values": {"band_gap_eV": 2.4, "gap_type": "indirect", "least_direct_gap_eV": 2.55, "band_gap_with_spin_orbit_eV": null}, "structure": {"cell": {"a": 7.522, "b": 4.344, "c": 8.287, "beta": 107.57}, "sites": [["Rb", "1a", 0, 0, 0], ["Rb", "1e", 0.5, 0.5, 0], ["Ce", "1f", 0, 0.5, 0.5], ["Bi", "1g", 0.5, 0, 0.5], ["Se", "2m", 0.2365, 0, 0.7041], ["Se", "2n", 0.267, 0.5, 0.2956]], "relaxed_in": "r²SCAN+rVV10", "starting_structure": "a calculated one from the Alexandria database"}, "ground_state": {"method": "r²SCAN+rVV10", "program": "dft", "energy_above_hull_meV_per_atom": 0, "band_gap_eV": 0.66, "magnetic_order": "antiferromagnetic", "kind_of_order_is_decided_in_this_method": false}, "notes_on_the_results": {"notes": ["The remaining notes are on the crystal's structure and ground state.", "The magnetic order is undecided, since the states that were compared may fill their orbitals differently."]}, "run_times": {"this_property": ["HSE06 single point with band energies (16 atoms, 18 k-points, bands at 7 k-points, spin-polarised): 26 min on 16 vCPUs (Intel Xeon)."]}}